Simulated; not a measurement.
{"formula": "Ag7AuF12", "space_group": "Immm", "property": "orbital make-up of the electronic states", "method": {"name": "r²SCAN, with Löwdin's projections of the states", "program": "our DFT code", "known_error": "In our tests on 61 crystals, our DFT code and VASP agreed within 0.05 eV on a centre and 1 point on a share nine times in ten, but another choice of orbitals often changes a share by 10 to 60% of itself, and typically moves a centre by 0.1 eV, or by 0.3 for an early metal's d and 0.7 for a metal's p."}, "notes": ["Our DFT code projects the states on free atoms' orbitals, made orthogonal by Löwdin's method, and our own script averages over energy, so counts and shares are approximate.", "A shell's centre is the mean energy of the middle 80% of its filled states, over all its element's atoms, and its marks are the means around their 10% and 90% points. Its count includes its share of the bonds, so a formally empty shell has one too.", "What a shell has below the lowest energy that is counted, as in the 2s bands of N, O and F, is left out, so its count can be short.", "Energies are from the Fermi level, and states are counted down to −12 eV. A shell may have gaps between its marks, so its centre is a mean and needn't be a level. Weight in a distant band can pull a mark far out, and the centre too.", "Densities of states are of both spins, and are converged to about 5%, except beside narrow peaks and in dips. Those at the Fermi level are averaged over about 0.1 eV, so beside a steep edge they take in its tail.", "The rest of the states lies in shells that aren't named, such as most elements' outer s, or in no orbital, as between the atoms. Most metals' empty p shells aren't projected on, so their neighbours' counts and shares take in part of that weight.", "These states are calculated without spin–orbit coupling, which would split Au 5d.", "The remaining notes are on the crystal's structure and ground state.", "Without a U, r²SCAN can turn an insulating oxide or halide with moments into a metal.", "r²SCAN can give a metal moments that are too large, or that the real one lacks, and can choose the wrong order."], "caution": "The crystal's structure or ground state is in some doubt; see the notes after the results.", "values": {"filled_shells": {"Ag 4d": {"electrons_per_atom": 9.7, "centre_eV": -2.02, "lower_mark_eV": -4.6, "upper_mark_eV": -0.9}, "Au 5d": {"electrons_per_atom": 8.8, "centre_eV": -4.59, "lower_mark_eV": -7.9, "upper_mark_eV": -2.7}, "F 2p": {"electrons_per_atom": 5.6, "centre_eV": -4.51, "lower_mark_eV": -6.5, "upper_mark_eV": -2.0}}, "states_at_the_fermi_level_per_eV_per_atom": 0.2, "mean_states_per_eV_per_atom_in_ranges_from_the_fermi_level": {"−1.5 to 0 eV": 0.78, "−0.3 to 0 eV": 0.34, "0 to 0.3 eV": 0.2, "0 to 1.5 eV": 0.14}, "shares_at_the_fermi_level_percent": {"Ag 4d": 63, "F 2p": 32, "Au 5d": 2, "the rest": 3}, "states_at_the_fermi_level_per_eV_per_atom_of_its_element": {"Ag 4d": 0.36, "Au 5d": 0.081, "F 2p": 0.11}}, "structure": {"cell": {"a": 8.261, "b": 8.308, "c": 8.991}, "sites": [["Ag", "2a", 0, 0, 0], ["Ag", "2b", 0, 0.5, 0.5], ["Ag", "2c", 0.5, 0.5, 0], ["Ag", "8k", 0.25, 0.25, 0.25], ["Au", "2d", 0.5, 0, 0.5], ["F", "8l", 0, 0.2374, 0.3406], ["F", "8m", 0.3288, 0, 0.3491], ["F", "8n", 0.1845, 0.1709, 0]], "relaxed_in": "r²SCAN", "starting_structure": "a calculated one from the Alexandria database"}, "ground_state": {"method": "r²SCAN", "program": "our DFT code", "energy_above_hull_meV_per_atom": 60, "magnetic_order": "ferrimagnetic"}, "notes_on_the_results": {"notes": ["Within 1.5 eV of the Fermi level the density of states, per eV and atom and averaged over about 0.1 eV, is highest (1.52) at −1.30 eV. It stays above half of that from −2.18 to −1.12 eV, which reaches beyond those 1.5 eV. Unaveraged, it is under 0.002, as in a gap or a very light band, from about +0.83 to +1.23 eV.", "The remaining notes are on the crystal's structure and ground state.", "The crystal's relaxation moved far from the starting structure.", "The crystal's relaxation began in space group Im-3 with 20 atoms in the primitive cell, and didn't keep that symmetry."]}, "run_times": {"this_property": ["Our DFT code, r²SCAN single point with density of states (20 atoms, 6×6×6 k-mesh, 11×11×11 k-mesh for the density of states, spin-polarised): 3.5 min on 16 vCPUs (Intel Xeon)."]}}